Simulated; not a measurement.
{"formula": "Sr3Mn2Sn7", "space_group": "Cmmm", "property": "magnetic ground state among collinear orders", "method": {"name": "r²SCAN", "program": "dft", "known_error": "On metals of V to Ni other than oxides and halides in our tests, it told rightly whether a magnet has a net moment or is an antiferromagnet in 82 of 96, made strong magnets' net moments 14% too large on average, and gave moments to 13 of 22 that have no magnetic order. Its competing phases and elements may have used any of our builds. Put on one zero, their energies agreed within 0.13 meV per atom in nine of ten, but about one magnetic run in fifty ended in another state."}, "notes": ["The moments are spins alone, and a site's is that within a sphere whose radius is about 0.4 of its atom's shortest bond.", "A label such as Sn3 counts that element's sites, in the structure's order.", "The values with spin–orbit coupling rest on a further run, with no atom moved and the spins started along c. All the others leave it out.", "Plain r²SCAN's moments in the antiferromagnetic metals that we tested were about right where the measured ones are large, but 1 to 2 μB too high where those are about 2 μB or less. Plain r²SCAN also gives moments, small or large, to many metals that have no magnetic order."], "caution": "Some of these results are doubtful; see the notes after them.", "structure": {"cell": {"a": 4.705, "b": 29.13, "c": 4.889}, "sites": [["Sr", "2a", 0, 0, 0], ["Sr", "4j", 0, 0.3178, 0.5], ["Mn", "4i", 0, 0.1294, 0], ["Sn", "2c", 0.5, 0, 0.5], ["Sn", "4i", 0, 0.2216, 0], ["Sn", "4i", 0, 0.4156, 0], ["Sn", "4j", 0, 0.0855, 0.5]], "relaxed_in": "r²SCAN", "starting_structure": "a calculated one from the Alexandria database"}, "values": {"magnetic_order": "antiferromagnetic", "kind_of_order_is_decided_in_this_method": true, "net_moment_μB_per_formula_unit": 0.0, "site_moments_μB": {"Mn": [3.83, -3.83], "Sn3": [0.06, -0.06]}, "with_spin_orbit": {"sizes_of_spin_moments_μB": {"Mn": 3.83}}, "without_it_on_the_same_k_points": {"sizes_of_spin_moments_μB": {"Mn": 3.83}}, "list_of_orders": [{"order": "the ground state's order (spins opposed in none of the Mn–Mn pairs at 4.75 Å, all at 4.89 Å, none at 7.41 Å and none at 7.46 Å)", "energy_meV_per_magnetic_atom": -47}, {"order": "spins opposed in none of the Mn–Mn pairs at 4.75 Å, all at 4.89 Å, all at 7.41 Å and none at 7.46 Å", "energy_meV_per_magnetic_atom": -22}, {"order": "spins opposed in all of the Mn–Mn pairs at 4.75 Å, none at 4.89 Å, half at 7.41 Å and none at 7.46 Å", "energy_meV_per_magnetic_atom": -9.9}, {"order": "spins opposed in none of the Mn–Mn pairs at 4.75 Å, none at 4.89 Å, all at 7.41 Å and none at 7.46 Å", "energy_meV_per_magnetic_atom": -5.9}, {"order": "parallel spins", "energy_meV_per_magnetic_atom": 0}]}, "ground_state": {"method": "r²SCAN", "program": "dft", "energy_above_hull_meV_per_atom": 64}, "notes_on_the_results": {"notes": ["By their coarse meshes of k-points, the list's energies can be several meV off.", "Spins are parallel out to 4.71 Å, and opposed in all of the Mn–Mn pairs at 4.89 Å and in all at 6.79 Å. The spins form alternating (001) layers, 4.9 Å apart.", "This is the lowest state found from 12 collinear starts. The list's distances and energies, per Mn, are from rougher runs with fewer k-points, on the structure relaxed from parallel spins. With the two compared states relaxed and with the full k-points, this state lies 60 meV per Mn below parallel spins. The list leaves out further states, from −2.1 up."]}}